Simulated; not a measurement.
{"formula": "YCu2", "space_group": "Imma", "property": "surface energy and work function", "of": {"face": "(0 0 1)", "termination": "Y, with 2 Cu at 0.89 Å beneath it as cut"}, "method": {"name": "r²SCAN on a slab", "program": "dft", "known_error": "In our r²SCAN tests, work functions were 0.2 eV too low on average and up to 0.7 (37 faces of 16 crystals), and five elements' mean surface energies within 21% of measurement; compounds' are untested."}, "notes": ["The surface stress is rough: in our test on one face of a metal, it went from 0.8 to 1.9 N/m with the mesh and the thickness.", "The cut breaks 41.1 Y–Cu (2.94 to 3.06 Å), 6.9 Cu–Cu (2.50 Å) and 6.9 Y–Y (3.48 Å) bonds per nm², for the two new faces together.", "The slab is bare and stoichiometric. A learned potential (PET-OMat) chose its cut and starting positions, from which r²SCAN relaxed it. A reconstruction may have been missed, and no other thickness was tried."], "caution": "The crystal's structure or ground state is in some doubt; see the notes after the results.", "structure": {"cell": {"a": 4.257, "b": 6.857, "c": 7.256}, "sites": [["Y", "4e", 0, 0.25, 0.0429], ["Cu", "8h", 0, 0.0522, 0.665]], "relaxed_in": "r²SCAN", "starting_structure": "a measured one from the Crystallography Open Database", "slab": {"atoms": 24, "thickness_A": 14.5, "surface_cell": {"a": 4.26, "b": 6.86, "gamma": 90.0}}}, "values": {"surface_energy_J_per_m2": 1.58, "work_function_eV": 2.84, "tensile_surface_stress_averaged_over_directions_N_per_m": 1.3, "outer_atoms_move_out_from_slab_middle_A": {"Y": -0.26}}, "ground_state": {"method": "r²SCAN", "program": "dft", "energy_above_hull_meV_per_atom": 0, "magnetic_order": "none"}, "notes_on_the_results": {"notes": ["Another cut of this face gives 1.43 J/m².", "The remaining notes are on the crystal's structure and ground state.", "Learned potentials relaxed some other structures of this formula and put them higher, and DFT didn't calculate them, so one may still be lower."]}, "run_times": {"this_property": ["The learned potential PET-OMat, first guess at the structure, which DFT may not use (6 atoms): 11 s on 4 vCPUs (AMD EPYC).", "The learned potential PET-OMat, screening and relaxations of candidate slabs, 3 runs (at most 112 atoms): from 27 s (1 face) to 1.9 min (12 faces) on 16 vCPUs, summing to 2.8 min.", "r²SCAN relaxation in a fixed cell (18 atoms, 81 k-points, cell with vacuum, 4 steps): 71 s on 4 vCPUs (Intel Xeon 6975P-C).", "r²SCAN relaxation in a fixed cell, 3 runs (24 atoms, cell with vacuum, 4 steps): from 29 s (54 k-points) to 54 s (49 k-points) on 16 vCPUs (AMD EPYC), summing to 2.0 min.", "r²SCAN single point, 3 runs: from 41 s (6 atoms, 1,800 k-points) to 97 s (18 atoms, 169 k-points, cell with vacuum) on 4 vCPUs, summing to 3.6 min.", "r²SCAN single point, 4 runs: from 28 s (6 atoms, 1,872 k-points) to 40 s (24 atoms, 104 k-points, cell with vacuum) on 16 vCPUs (AMD EPYC), summing to 2.3 min.", "Together these used 2.2 vCPU-hours.", "These runs were for 4 cuts of its faces together."]}}